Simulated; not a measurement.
{"formula": "Cs2CoBr4", "space_group": "P2_1/m", "property": "effective masses", "method": {"name": "r²SCAN+U+rVV10 without spin–orbit coupling or phonons, as the bare bands' conductivity masses, averaged over each edge's carriers at 300 K", "program": "The DFT code and BoltzTraP2 26.3.1"}, "notes": ["A carrier's mass is the harmonic mean over directions.", "The distance to the next band is the least at one k-point, among the states within 0.1 eV of the edge.", "The masses are averaged over magnetic domains.", "The moments are held in their order, which a real crystal may have lost at 300 K. Another order, even of nearly the same energy, can halve or double a heavy mass.", "Values are capped at 50 mₑ. A heavier mass is only rough, and the interpolation's noise can make it far too light.", "These masses can depend strongly on the U, and with the same U two codes differed by a quarter in one of our tests. Real carriers in such a crystal may hop as small polarons, which are left out.", "The remaining notes are on the crystal's structure and ground state.", "In our tests on five chlorides and bromides, the gap in r²SCAN with a U was up to 1.5 eV too narrow.", "r²SCAN+U+rVV10 can choose the wrong magnetic order, or give one to a crystal that really has none."], "caution": "Some of these results are doubtful; see the notes after them.", "structure": {"cell": {"a": 7.17, "b": 7.525, "c": 10.252, "beta": 110.59}, "sites": [["Cs", "2e", 0.159, 0.25, 0.3979], ["Cs", "2e", 0.3026, 0.25, 0.9706], ["Co", "2e", 0.6721, 0.25, 0.7712], ["Br", "2e", 0.8363, 0.25, 0.0252], ["Br", "2e", 0.9041, 0.25, 0.6493], ["Br", "4f", 0.4582, -0.0057, 0.7086]], "relaxed_in": "r²SCAN+U+rVV10 (U = 2.3 eV on Co)", "starting_structure": "a calculated one from the Alexandria database"}, "values": {"electron_mass_mₑ": "over 50", "electron_masses_by_direction_mₑ": {"at 13° from c": 36, "along b": "over 50", "at 13° from the normal to the bc plane": "over 50"}, "electron_density_of_states_mass_mₑ": 14, "effective_density_of_conduction_states_at_300_K_per_cm3": 1.3e+21, "distance_to_the_next_conduction_band_of_its_spin_eV": 0.0, "hole_mass_mₑ": 5.9, "hole_masses_by_direction_mₑ": {"along b": 2.6, "at 11° from a": 12, "at 11° from the normal to the ab plane": 19}, "hole_density_of_states_mass_mₑ": 7.0, "effective_density_of_valence_states_at_300_K_per_cm3": 4.6e+20, "distance_to_the_next_valence_band_of_its_spin_eV": 0.0}, "ground_state": {"method": "r²SCAN+U+rVV10", "program": "dft", "energy_above_hull_meV_per_atom": 6, "magnetic_order": "antiferromagnetic"}, "notes_on_the_results": {"notes": ["Electrons: 36.1 mₑ at 13° from c, 64 along b and 160 at 13° from the normal to the bc plane, with a harmonic mean of 61. Their density-of-states mass, with all bands and valleys, is 13.8 mₑ. At the edge's own wavevector, the next band of its spin lies 0.05 eV higher. Among the states within 0.1 eV of the edge, that vertical distance falls to zero.", "The magnetic cell is twice as large as the crystal's primitive cell. That folds the bands, so the next band can be the same one, brought from another wavevector.", "The remaining notes are on the crystal's structure and ground state.", "The crystal lies 6 meV per atom above another structure of this formula, one from the Materials Project in space group Pnma."], "on_the_method": {"known_error": "We have no test on magnets or on bands as narrow as its electrons' and holes', whose masses depend strongly on the functional and the U, and whose real carriers often hop as small polarons."}}, "run_times": {"this_property": ["r²SCAN+U+rVV10 single point with band energies, 7 runs (28 atoms, 40 k-points, spin-polarised): from 68 s (bands at 26 k-points) to 4.0 min (bands at 160 k-points) on 16 vCPUs, summing to 22 min.", "BoltzTraP2, band interpolation and Boltzmann transport (28 atoms, 34 bands, 465 irreducible k-points): 7 s on 4 vCPUs (Intel Xeon).", "Together these used 5.8 vCPU-hours."]}}